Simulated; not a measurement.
{"material": "Cmcm HfGe₂(001) on Pmmn Ag₃Sn(001)", "family": "joints between two conductors", "design": {"substrate": "Ag3Sn", "film": "HfGe2", "fit": 1}, "method": "One abrupt interface between two stoichiometric slabs in vacuum, at 0 K, with the film strained to the substrate. Indices are on the axes of each space group's standard setting. Each crystal was relaxed beforehand in r²SCAN+rVV10 in VASP. The learned potential PET-MAD ranked its faces and endings, and with D3 chose the arrangement, and but for magnetic metals and some other magnets set the film's thinning and inner displacements and each slab's far face, which DFT holds as they are. r²SCAN+rVV10 in our DFT code (PAW, 480 eV, dipole correction) relaxed up to 6 Å on each side of the interface, and the same atoms of each slab alone, for up to three pairs of endings. The values are those of the pair with the highest work of separation less the cost of its two cuts, which is the potential's less what the bare slabs gain in DFT.", "check_against_measurements": {"summary": "The works were compared with published values for 30 pairs. The 6 pairs of solid elements, whose values rest on estimated surface energies, were 0.27 J/m² off (root mean square), but the 24 of a metal on a carbide, nitride or boride, mostly measured as liquid drops and then raised by 28% (the median by which the solid metals' calculated surface energies exceed their liquids' measured surface tensions), were 1.3 J/m² too high on average, and their differences hardly beat predicting none (1.15 against 1.26 J/m²). The work functions of 41 faces, nearly all of elements, were 0.31 eV off, and 0.11 eV too low on average. Works between other compounds, and the distance, are unchecked. About a fifth of the library was added after this comparison: most of its magnets, ordered alloys and semimetals, every crystal of over 24 atoms, and those with Pr, Nd or a noble gas.", "properties": {"work of separation": {"bar": "missed, with an error in a change of 1.18 J/m², against a bar of 0.45 and 1.44 for predicting no change", "least_change_taken_as_resolved": "1.45 J/m²"}, "contact potential": {"bar": "missed, with an error in a change of 0.41 eV, against a bar of 0.30 and 0.82 for predicting no change", "least_change_taken_as_resolved": "0.45 eV"}}}, "warnings": ["Nothing tests how far the two crystals would react in time, or whether this interface could be grown. Other faces, endings or oxygen contents can give very different values."], "substrate": {"formula": "Ag3Sn", "space_group": "Pmmn", "lattice_lengths_A": [4.764, 6.022, 5.165], "face": "(001)", "cells_in_the_ending": 1, "outer_planes_before_relaxing": "AgSn, Ag₂ at 0.9 Å, Ag₂ at 2.6 Å", "on_the_relaxed_bare_face": "each element's outermost atom lies at a depth of 0.0 Å for Sn and 0.3 Å for Ag", "bare_work_function_eV": 4.37}, "film": {"formula": "HfGe2", "space_group": "Cmcm", "lattice_lengths_A": [3.78, 14.938, 3.733], "face": "(001)", "cells_in_the_ending": 1, "outer_planes_before_relaxing": "HfGe₂, HfGe₂ at 1.9 Å", "on_the_relaxed_bare_face": "each element's outermost atom lies at a depth of 0.0 Å for Ge and 0.3 Å for Hf", "note": "The lattice lengths are the unstrained crystal's, and the bare levels the strained film's.", "bare_work_function_eV": 4.34}, "fit": "2 cells of HfGe₂(001) on 2 of Ag₃Sn(001), with [1-10] along [110], in 57.4 Å² and 90 atoms; the film is strained by +2.1% and −0.5% in the plane and −0.4% along its normal", "values": {"work_of_separation_J_per_m2": 1.59, "shortest_distance_across_A": 2.67, "contact_potential_eV": -0.03}, "standard_errors": {}, "definitions": {"work_of_separation_J_per_m2": "The energy to part the interface into two relaxed slabs, with the film still strained.", "shortest_distance_across_A": "The shortest distance between an atom of the substrate and one of the film.", "contact_potential_eV": "The film's work function less the substrate's, on the bare faces that join."}, "search": ["the learned potential PET-MAD, with D3's dispersion, relaxed 32 placings, and has a work of separation of 1.69 J/m² for this one", "Ag₃Sn ends, before relaxing and in one cell of its face, in AgSn, Ag₂ at 0.9 Å, Ag₂ at 2.6 Å", "HfGe₂ ends, before relaxing and in one cell of its face, in HfGe₂, HfGe₂ at 1.9 Å"], "other_endings": [], "bonding": "shortest distance across 2.67 Å (Ge–Ag, the film's atom first); contacts within 1.17 times their covalent radii and 0.7 Å of both atoms' shortest: Ge–Ag 10.5 per nm² at 2.67–2.96 Å, Ge–Sn 5.2 per nm² at 2.75–3.03 Å, Hf–Ag 7.0 per nm² at 2.94–3.37 Å, Hf–Sn 3.5 per nm² at 2.95–3.13 Å", "structure": {"cell_A": [[4.764, 6.022, 0.0], [-4.764, 6.022, 0.0], [0.0, 0.0, 40.32]], "symbols": "Sn Ag Ag Ag Ag Ag Ag Sn Sn Ag Ag Ag Ag Ag Ag Sn Sn Ag Ag Ag Ag Ag Ag Sn Sn Ag Ag Ag Ag Ag Ag Sn Sn Ag Ag Ag Ag Ag Ag Sn Sn Ag Ag Ag Ag Ag Ag Sn Hf Ge Ge Hf Ge Ge Hf Ge Ge Hf Ge Ge Hf Ge Ge Hf Ge Ge Hf Ge Ge Hf Ge Ge Hf Ge Ge Hf Ge Ge Hf Ge Ge Hf Ge Ge Hf Ge Ge Hf Ge Ge", "substrate_atoms": 48, "positions_from_the_learned_potential_A": [[-2.38, 6.02, 6.56], [-2.38, 9.03, 6.8], [0.0, 1.47, 7.44], [0.0, 4.55, 7.44], [-2.38, 7.5, 9.19], [2.38, 4.54, 9.19], [4.76, 6.02, 9.99], [-0.0, 3.01, 10.05], [-2.38, 6.02, 11.77], [2.38, 3.01, 11.8], [-0.0, 1.5, 12.65], [-0.0, 4.52, 12.65], [-2.38, 7.53, 14.33], [2.38, 4.52, 14.33], [0.0, 0.0, 15.18], [0.0, 3.01, 15.2], [-2.38, 6.03, 16.95], [2.36, 3.0, 16.96], [-0.04, 1.48, 17.8], [0.0, 4.53, 17.75], [-2.45, 7.5, 19.53], [2.41, 4.55, 19.48], [-4.72, 5.99, 20.3], [0.04, 3.06, 20.28], [2.38, 6.02, 6.56], [-2.38, 3.01, 6.8], [0.0, 7.49, 7.44], [0.0, 10.57, 7.44], [2.38, 7.5, 9.19], [-2.38, 4.54, 9.19], [-0.0, 6.02, 9.99], [-0.0, 9.03, 10.05], [2.38, 6.02, 11.77], [-2.38, 3.01, 11.8], [0.0, 7.53, 12.65], [0.0, 10.54, 12.65], [2.38, 7.53, 14.33], [-2.38, 4.52, 14.33], [0.0, 6.02, 15.18], [-0.0, 9.03, 15.2], [2.38, 6.04, 16.96], [2.39, 9.01, 16.99], [-0.02, 7.56, 17.75], [0.03, 10.55, 17.76], [2.36, 7.49, 19.66], [-2.36, 4.49, 19.52], [-0.07, 6.06, 20.18], [-0.04, 9.07, 20.23], [0.83, 7.5, 33.4], [1.26, 10.25, 33.76], [0.29, 4.68, 33.63], [-1.5, 3.33, 31.81], [2.56, 6.42, 31.63], [-0.97, 6.14, 31.86], [0.75, 7.45, 29.82], [-3.15, 4.46, 29.84], [0.24, 4.64, 29.87], [-1.46, 3.35, 27.99], [2.51, 6.39, 27.99], [-0.95, 6.15, 27.99], [0.75, 7.47, 26.15], [-3.17, 4.45, 26.13], [0.26, 4.64, 26.1], [-1.47, 3.33, 24.25], [2.52, 6.36, 24.38], [-0.99, 6.17, 24.19], [0.87, 7.51, 22.61], [-3.22, 4.39, 22.24], [0.34, 4.72, 22.45], [3.21, 4.49, 33.4], [3.64, 7.24, 33.76], [-2.09, 7.69, 33.63], [-3.88, 6.34, 31.81], [0.18, 9.43, 31.63], [1.41, 3.13, 31.86], [3.13, 4.43, 29.82], [-0.77, 1.45, 29.84], [-2.14, 7.65, 29.87], [-3.84, 6.36, 27.99], [0.13, 9.4, 27.99], [1.43, 3.14, 27.99], [3.16, 4.43, 26.16], [-0.79, 1.43, 26.14], [-2.14, 7.66, 26.11], [-3.9, 6.36, 24.22], [0.19, 9.47, 24.29], [1.45, 3.11, 24.17], [3.22, 4.51, 22.52], [3.64, 7.31, 22.29], [-2.11, 7.64, 22.31]], "relaxed_positions_A": [[-2.38, 6.02, 6.56], [-2.38, 9.03, 6.8], [0.0, 1.47, 7.44], [0.0, 4.55, 7.44], [-2.38, 7.5, 9.19], [2.38, 4.54, 9.19], [4.76, 6.02, 9.99], [-0.0, 3.01, 10.05], [-2.38, 6.02, 11.77], [2.38, 3.01, 11.8], [0.0, 1.5, 12.65], [0.0, 4.52, 12.65], [-2.38, 7.53, 14.33], [2.38, 4.52, 14.33], [0.0, 0.0, 15.18], [0.0, 3.01, 15.2], [-2.32, 6.03, 16.98], [2.38, 2.99, 16.97], [0.0, 1.46, 17.88], [0.05, 4.5, 17.78], [-2.36, 7.52, 19.54], [2.5, 4.56, 19.46], [-4.58, 6.02, 20.49], [0.18, 3.07, 20.31], [2.38, 6.02, 6.56], [-2.38, 3.01, 6.8], [0.0, 7.49, 7.44], [0.0, 10.57, 7.44], [2.38, 7.5, 9.19], [-2.38, 4.54, 9.19], [-0.0, 6.02, 9.99], [-0.0, 9.03, 10.05], [2.38, 6.02, 11.77], [-2.38, 3.01, 11.8], [0.0, 7.53, 12.65], [0.0, 10.54, 12.65], [2.38, 7.53, 14.33], [-2.38, 4.52, 14.33], [0.0, 6.02, 15.18], [0.0, 9.03, 15.2], [2.41, 6.05, 16.99], [2.43, 9.0, 16.99], [0.05, 7.58, 17.79], [0.08, 10.55, 17.78], [2.44, 7.44, 19.72], [-2.3, 4.49, 19.49], [-0.04, 6.04, 20.18], [0.06, 9.12, 20.28], [0.74, 7.48, 33.44], [1.16, 10.23, 33.79], [0.19, 4.65, 33.67], [-1.59, 3.3, 31.85], [2.46, 6.4, 31.66], [-1.06, 6.11, 31.89], [0.65, 7.42, 29.85], [-3.25, 4.44, 29.88], [0.15, 4.62, 29.91], [-1.55, 3.33, 28.03], [2.42, 6.36, 28.03], [-1.05, 6.13, 28.03], [0.69, 7.45, 26.19], [-3.3, 4.43, 26.13], [0.16, 4.62, 26.14], [-1.57, 3.32, 24.29], [2.41, 6.31, 24.37], [-1.08, 6.16, 24.27], [0.74, 7.47, 22.63], [-3.23, 4.36, 22.3], [0.23, 4.7, 22.52], [3.12, 4.47, 33.44], [3.54, 7.21, 33.79], [-2.19, 7.67, 33.67], [-3.97, 6.31, 31.85], [0.08, 9.41, 31.66], [1.32, 3.1, 31.89], [3.04, 4.41, 29.85], [-0.86, 1.43, 29.88], [-2.23, 7.63, 29.91], [-3.94, 6.34, 28.03], [0.04, 9.37, 28.03], [1.34, 3.12, 28.03], [3.07, 4.42, 26.19], [-0.9, 1.39, 26.15], [-2.23, 7.63, 26.14], [-3.98, 6.33, 24.21], [0.05, 9.42, 24.31], [1.35, 3.09, 24.24], [3.08, 4.44, 22.51], [3.54, 7.33, 22.34], [-2.18, 7.63, 22.38]], "largest_force_eV_per_A": 0.038}, "run_times": ["structure search with the learned potential PET-MAD and D3 (90 atoms): 132 s on 16 vCPUs (AMD EPYC).", "r²SCAN+rVV10 relaxation of a slab in our DFT code, 3 runs (42 to 90 atoms): 107 to 168 s each on 16 vCPUs (Intel Xeon).", "r²SCAN+rVV10 single point of a slab in our DFT code, 3 runs (42 to 90 atoms): 63 to 248 s each on 16 vCPUs (Intel Xeon)."]}